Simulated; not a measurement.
{"film": "amorphous Y₂Si₂O₇", "guest": "Ba", "charge": "+2", "method": "Plane-wave PAW DFT in our DFT code, at Γ, in fixed periodic cells with one added atom of the guest. Many starts were proposed by a learned potential, and r²SCAN found every structure here, with a cutoff of 330 eV, coarse grids and a held total spin. Energies are single points at those structures, with a free spin and the program's search for lower electronic states, in r²SCAN, r²SCAN+rVV10 and PBEsol at 570 eV, and in HSE06 and DD-PBE0 at 510 eV. (The cutoffs are smooth, and the program's warnings quote their upper ends, 10% higher.) Another method may prefer another site, spin or path than r²SCAN's. DD-PBE0 is PBE0 with 1/ε∞ of exact exchange, here 0.32. A full shell with a wide gap was tested for a magnetic state only in r²SCAN. There is no spin–orbit coupling, and no thermal or zero-point term. A cell's highest filled and lowest empty Kohn–Sham levels are given where they lie at the guest, shifted for its images, which can put them outside the gap.", "cells": "The film is modelled by 5 periodic cells, with no surface, which were chosen from 8 for a low energy and a wide gap. They were quenched from the melt, with springs to keep hot anions from pairing: 5 by the learned potential NEP89, under 1 GPa, at a median of about 9 K/ps. The learned potential PET-MAD-S 1.6 then annealed each briefly and kept whichever of 210 or more local disturbances lowered it, and r²SCAN+rVV10 relaxed it to zero stress. This record uses 2 of them.", "check_against_measurements": "This film and charge haven't been checked. In the method's main check, which it missed, singly charged ions' barriers in SiO₂ and As₂Se₃ were about a quarter too low. Six looser comparisons were from 56% too low to 31% too high, and four disputed or doubtful measurements were missed by factors of 2 to 9.", "known_errors": "Cells' barriers scatter by a median 21% of their mean. A missed chain leaves a barrier too high, and a missed site too low. Searched twice as hard from another seed, 11 barriers under 2.8 eV moved by a mean of 7% (37% at worst). Higher ones are usually too high: 11 moved by a mean of 12% (39% at worst), mostly downwards. The RPA, at r²SCAN's structures, differed from 113 full shells' barriers by a mean of 4%, and VASP's r²SCAN from 14 barriers by 1%. In cells four times as large, 9 barriers at charge +1 moved by a mean of 1.4%, and 3 other saddles weren't found again. Real films have rarer and deeper traps, and other defects, than a few small cells do.", "film_alone": {"atoms_in_a_cell": {"O": 70, "Si": 20, "Y": 20}, "density_g_per_cm3": 4.04, "r²SCAN_permittivity_at_Γ_as_a_median_of_three_cells": {"static": 10.99, "optical": 3.09}, "gap_at_Γ_eV": {"r²SCAN": 4.9, "r²SCAN+rVV10": 4.79, "PBEsol": 4.26, "HSE06": 6.02, "DD-PBE0": 7.46}}, "definitions": "A cell's barrier is the highest top on the lowest chain of hops found that takes the guest from its lowest site to a site at least 10 Å away, and counts from the lowest site. The search, in r²SCAN, pulled the guest from the low sites in many directions, ran elastic bands between some of them, converged the saddles that mattered, and relaxed to both sides of each. The other methods were run only at the first site and r²SCAN's one or two highest tops, so they can miss their own highest. It's that atom's own barrier, with no field and no other defect. The charge is the whole cell's, and the barrier has no correction for its images. The film's strain energy is that of its atoms as they stand, with the guest taken away, over the untouched film. Its lasting change compares the last site with the first, each emptied and relaxed. Two of the film's atoms count as bonded up to 0.33 Å over their covalent radii's sum, unless both are Si, Ge, B or P and they share two or more N, O or C neighbours. A bond is listed as broken or made only if their distance also changes by over 0.5 Å, and a metal's contacts with metals, Si or Ge aren't listed.", "this_charge's_mean_energy_over_the_stablest_at_mid-gap_eV": {"r²SCAN": 0.0, "HSE06": 0.0}, "methods_spread_percent_of_r²SCAN's": 9, "methods_agree_on_the_cells'_order": true, "rates": {"about": "log₁₀ of the rate a second of such a move, from each method's mean barrier, with an assumed prefactor of 10¹³ a second, no field, and the film and the charge unchanged. An error of 0.2 eV is 1.5 powers of ten at 400 °C.", "100 °C": {"r²SCAN": -47.1, "r²SCAN+rVV10": -47.0, "PBEsol": -41.6, "HSE06": -46.7, "DD-PBE0": -47.2, "r²SCAN's_slowest_and_fastest_cells": [-56.5, -37.8]}, "400 °C": {"r²SCAN": -20.3, "r²SCAN+rVV10": -20.2, "PBEsol": -17.2, "HSE06": -20.1, "DD-PBE0": -20.4, "r²SCAN's_slowest_and_fastest_cells": [-25.5, -15.2]}}, "by_cell": {"cell 1": {"search": "4 paths that a learned potential proposed, 182 pulls and 7 bands met 114 sites and 32 converged saddles, in 11,572 force calls, of which the last 5,043 gained little or nothing.", "r²SCAN": {"lowest_site": {"film's_bonds_changed": "none", "neighbours_Å": "O 2.45, O 2.75, O 2.81, O 2.92, O 2.97, O 2.99, O 3.01, O 3.04, O 3.17, O 3.18, O 3.35", "guest's_Bader_charge_e": 1.62, "cell's_moment_μB": 0, "film's_strain_energy_eV": 1.7, "atoms_within_3.6_Å_of_the_guest_xyz": "O -1.69 1.77 -0.16; O 1.32 -1.01 -2.19; O 0.74 1.67 -2.14; O 2.61 1.13 0.70; O -1.54 0.09 -2.53; O 0.58 2.70 1.13; O -1.32 -1.79 2.02; O 0.79 -0.47 2.89; O 1.01 -2.72 1.28; Si 0.22 -1.94 2.50; O -1.86 1.09 2.34; O -2.88 -1.51 -0.82; Si -2.32 2.19 1.24; Y 2.99 0.42 -1.86; Si -2.40 -1.25 -2.33"}, "highest_top": {"distance_from_the_lowest_site_Å": 6.8, "film's_bonds_changed_since_then": {"broken": {"Y–O": 11}, "made": {"Y–O": 14, "Si–O": 1}}, "neighbours_Å": "O 2.57, O 2.58, O 2.68, O 2.73, O 2.74, O 2.95, O 3.07, O 3.23, O 3.32, O 3.35", "guest's_Bader_charge_e": 1.61, "cell's_moment_μB": 0, "highest_filled_level": {"over_the_film's_valence_edge_eV": -0.4, "share_on_the_guest": 0.0}, "film's_strain_energy_eV": 5.38, "atoms_within_3.6_Å_of_the_guest_xyz": "O 1.20 -0.56 -2.20; O -0.21 0.76 2.45; O -0.44 1.62 -2.09; O -1.77 -2.06 0.25; O 0.72 -2.01 1.71; O 2.40 1.45 0.91; O 0.25 3.06 0.10; Y -0.99 -0.42 -2.96; O 0.16 -2.99 -1.22; Y 1.89 -0.03 2.64; O -2.80 0.36 -1.76; Si 1.86 2.77 0.21; O -2.00 2.40 1.21; O 3.10 -1.19 1.02; Si 0.11 3.07 -1.66; Si -1.29 1.96 2.59"}, "hops": [{"top_eV": 4.57, "neighbours_at_the_top_Å": "O 2.40, O 2.50, O 2.50, O 2.54, O 2.69, O 3.08, Y 3.89", "next_site_eV": 4.35, "neighbours_there_Å": "O 2.47, O 2.51, O 2.60, O 2.69, O 2.76, O 2.81, O 2.89, O 3.16", "guest_moves_Å": 3.7, "film's_largest_move_Å": 2.2}, {"top_eV": 4.85, "neighbours_at_the_top_Å": "O 2.48, O 2.52, O 2.53, O 2.69, O 2.78, O 2.88, Y 3.02, O 3.04, O 3.26", "next_site_eV": 4.61, "neighbours_there_Å": "O 2.47, O 2.54, O 2.59, O 2.69, O 2.73, O 2.80, O 2.96, O 3.09, O 3.17", "guest_moves_Å": 2.0, "film's_largest_move_Å": 0.5}, {"top_eV": 5.14, "top_is": "the highest point of a pull or a band, as no saddle converged", "neighbours_at_the_top_Å": "O 2.57, O 2.58, O 2.68, O 2.73, O 2.74, O 2.95, O 3.07, O 3.23, O 3.32, O 3.35", "next_site_eV": 1.91, "neighbours_there_Å": "O 2.50, O 2.57, O 2.58, O 2.69, O 2.96, O 3.18", "guest_moves_Å": 3.7, "film's_largest_move_Å": 2.4, "lesser_sites_passed": 4}, {"top_eV": 2.53, "neighbours_at_the_top_Å": "O 2.53, O 2.55, O 2.61, O 2.66, O 2.81, O 3.12, O 3.30", "next_site_eV": 0.24, "neighbours_there_Å": "O 2.45, O 2.77, O 2.81, O 2.94, O 2.96, O 3.01, O 3.03, O 3.05, O 3.14, Si 3.14, O 3.17, O 3.26", "guest_moves_Å": 2.9, "film's_largest_move_Å": 2.4}], "film's_bonds_changed_at_the_end": {"broken": {"Y–O": 2}, "made": {"Y–O": 2}}, "lasting_change_in_the_film_eV": 0.28}}, "cell 2": {"search": "3 paths that a learned potential proposed, 823 pulls (27 of them drawing together atoms of the film that had lost a bond) and 17 bands met 229 sites and 51 converged saddles, in 31,687 force calls, of which the last 3,664 gained little or nothing.", "r²SCAN": {"lowest_site": {"film's_bonds_changed": {"broken": {"Y–O": 11, "Si–O": 2}, "made": {"Y–O": 12, "Si–O": 3}}, "neighbours_Å": "O 2.57, O 2.61, O 2.67, O 2.68, O 2.71, O 2.83, O 3.01, O 3.23, O 3.37", "guest's_Bader_charge_e": 1.63, "cell's_moment_μB": 0, "film's_strain_energy_eV": 1.52, "atoms_within_3.6_Å_of_the_guest_xyz": "O -0.82 -2.43 -0.27; O -1.73 -0.60 -1.86; O 1.94 1.29 1.31; O -1.28 2.18 -0.89; O 1.37 2.06 -1.09; O 1.57 -1.63 1.69; O -1.38 1.86 1.92; Si -1.76 -2.17 -1.53; O 0.96 -1.61 -2.63; Si 2.53 2.15 0.09; Si 0.03 2.93 -1.56; O 2.98 -0.76 -1.38"}, "highest_top": {"distance_from_the_lowest_site_Å": 5.4, "film's_bonds_changed_since_then": {"broken": {"Y–O": 14, "Si–O": 1}, "made": {"Y–O": 14, "Si–O": 1}}, "neighbours_Å": "O 2.30, O 2.45, O 2.70, O 2.87, O 2.96, O 3.15", "guest's_Bader_charge_e": 1.61, "cell's_moment_μB": 0, "film's_strain_energy_eV": 5.29, "atoms_within_3.6_Å_of_the_guest_xyz": "O -1.40 1.46 1.10; O 2.00 -0.94 -1.06; O -0.41 -1.93 -1.84; O 2.00 -0.94 1.83; O -2.83 0.48 -0.72; Si 1.21 -1.95 -2.05; O 0.07 1.04 -2.97; Si -2.79 1.88 0.38; O 0.23 1.27 3.17; O 0.24 -2.95 1.81; Y -2.58 -1.07 -2.16; Si 1.20 -2.01 2.71; O 2.44 1.70 -2.02"}, "hops": [{"top_eV": 2.79, "neighbours_at_the_top_Å": "O 2.41, O 2.48, O 2.69, O 2.69, O 2.76, O 2.87, O 2.88", "next_site_eV": 2.33, "neighbours_there_Å": "O 2.47, O 2.54, O 2.62, O 2.71, O 2.72, O 2.82, O 2.84, O 3.06", "guest_moves_Å": 3.1, "film's_largest_move_Å": 2.5, "lesser_sites_passed": 3}, {"top_eV": 3.43, "neighbours_at_the_top_Å": "O 2.38, O 2.57, O 2.68, O 2.77, O 2.81, Si 2.86, O 2.97, O 2.98, O 3.31, O 3.37", "next_site_eV": 2.94, "neighbours_there_Å": "O 2.38, O 2.60, O 2.83, O 2.84, O 2.87, O 2.90, Si 2.93, O 2.94, O 3.06, O 3.32", "guest_moves_Å": 1.6, "film's_largest_move_Å": 1.2}, {"top_eV": 3.76, "neighbours_at_the_top_Å": "O 2.30, O 2.45, O 2.70, O 2.87, O 2.96, O 3.15", "next_site_eV": 2.51, "neighbours_there_Å": "O 2.44, O 2.57, O 2.76, O 2.76, O 2.85, O 2.87, O 2.88, O 2.90, O 2.91", "guest_moves_Å": 2.6, "film's_largest_move_Å": 1.3}, {"top_eV": 2.93, "neighbours_at_the_top_Å": "O 2.46, O 2.61, O 2.71, O 2.72, O 2.72, O 2.82, O 2.85, O 2.90, O 3.16", "next_site_eV": 2.0, "neighbours_there_Å": "O 2.58, O 2.61, O 2.63, O 2.66, O 2.76, O 2.80, O 2.80, O 2.84, O 3.39", "guest_moves_Å": 0.6, "film's_largest_move_Å": 1.9, "lesser_sites_passed": 1}, {"top_eV": 3.3, "neighbours_at_the_top_Å": "O 2.41, O 2.64, O 2.65, O 2.71, O 2.76, O 2.80, O 2.92, O 3.18, O 3.27", "next_site_eV": 2.27, "neighbours_there_Å": "O 2.58, O 2.60, O 2.65, O 2.67, O 2.80, O 2.87, O 2.90, O 3.25", "guest_moves_Å": 2.8, "film's_largest_move_Å": 2.9, "lesser_sites_passed": 7}, {"top_eV": 3.35, "neighbours_at_the_top_Å": "O 2.55, O 2.61, O 2.73, O 2.86, O 2.86, O 2.98, O 3.14, O 3.26", "next_site_eV": 3.05, "neighbours_there_Å": "O 2.51, O 2.65, O 2.68, O 2.82, O 2.87, O 2.88, O 3.18, O 3.35", "guest_moves_Å": 2.7, "film's_largest_move_Å": 2.5, "lesser_sites_passed": 1}], "film's_bonds_changed_at_the_end": {"broken": {"Y–O": 29, "Si–O": 1}, "made": {"Y–O": 24}}, "lasting_change_in_the_film_eV": 2.57}}}, "doubts": ["Some of these results are doubtful; see the notes after them."], "notes_on_the_results": {"doubts": ["The highest top in cell 1 is the highest point of a pull or a band, as no saddle converged, so it's rough, and more often too high than too low.", "In cell 2 the guest leaves the film damaged, so a lower way probably exists, which may be a collective one."]}, "run_times": ["further relaxations at one charge, in r²SCAN at the searches' cutoff, in our DFT code, 2 runs (111 atoms): 54 s each on one H100.", "a stretch of the search for hops, in r²SCAN at the searches' cutoff, in our DFT code, 5 runs (111 atoms): 308 to 1,608 s each on one H100.", "searches for saddles and their ends with a learned potential, and not DFT, 4 runs (111 atoms): 288 to 565 s each on one shared H100.", "saddles from proposed paths, in r²SCAN at the searches' cutoff, in our DFT code, 2 runs (111 atoms): 102 to 179 s each on one H100.", "single points in r²SCAN, with the search for lower states, in our DFT code, 8 runs (110 to 111 atoms): 96 to 664 s each on 8 vCPUs (AMD EPYC 9755).", "single points in r²SCAN, then r²SCAN+rVV10, then PBEsol, with the search for lower states, in our DFT code, 4 runs (111 atoms): 138 to 190 s each on 8 vCPUs (AMD EPYC 9755).", "single points in HSE06, then DD-PBE0, with the search for lower states, in our DFT code, 4 runs (111 atoms): 16 to 23 s each on one H100.", "relaxations of the film with the guest taken out, in r²SCAN at the searches' cutoff, in our DFT code, 2 runs (110 atoms): 485 to 509 s each on 4 vCPUs (AMD EPYC 9755).", "bands that could complete a lower chain, in r²SCAN at the searches' cutoff, in our DFT code (111 atoms): 61 s on one H100."]}